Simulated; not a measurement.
{"step": "MeCpH* → (MeCp)* + H*", "abbreviations": {"MeCpH": "1-methylcyclopentadiene, C6H8", "MeCp": "methylcyclopentadienyl, C6H7"}, "face": "D0₂₃-ZrAl₃(110)", "about": "Part of a network of reactions for the thermal atomic layer deposition of ZrAl3 on itself. The slab was cut from the crystal at rev-vdW-DF2's lattice (a = 4.007, c = 17.296 Å), and is 8.6 Å thick, with its lowest 57% of atoms held and Al outermost. In rev-vdW-DF2 it had the lowest surface energy of 26 endings of 5 low-index faces that aren't polar, each in its smallest cell, at chemical potentials midway between those of the film's equilibria with its two neighbouring solids. In rev-vdW-DF2's tests of this slab with Cl, CO and an adatom, a finer k-mesh than the energies' moved an energy of adsorption by up to 0.03 eV (1.9%), a wider cell (where the site was the same) by 0.01 eV (0.7%), and more held layers by 0.05 eV (3.6%), where the percentages are of those energies' mean size. The film is taken to be this form of the crystal, though it may grow in another, or be amorphous.", "method": "Plane-wave PAW DFT in our DFT code. rev-vdW-DF2 made the structures and vibrations, from starts that learned potentials proposed, and r²SCAN+rVV10, optB88-vdW and RPBE are single points on those structures. optB88-vdW is close kin to rev-vdW-DF2, so their agreement shows little, and RPBE has no dispersion, so it binds large fragments too weakly. A star marks what is adsorbed. Each fragment is alone in its cell on a clean face, where a film that grows is crowded and rough. Energies are electronic, with no zero-point energy unless they say so. The slab is Al66Zr18, with its lowest 48 atoms held, in a cell of 1.47 nm² by 27.5 Å, with a dipole correction. Its k-mesh is 2×2 shifted for structures and 3×3 shifted for energies, which are extrapolated from a Gaussian smearing of 0.2 eV. Each energy had a search for lower electronic states. rev-vdW-DF2's also tested for a magnet, and the other methods have spin only where it found one. Wavenumbers are with the slab held still, so by the reduced mass the stretch of a bond to one of its atoms is too low, by up to about half where that atom is much the lighter. Reactants and products are each at their lowest found, and apart, from runs that aren't among those timed here. Free molecules and solids were relaxed in rev-vdW-DF2 too, in cells and meshes of their own, and each method has one cutoff for them and the slab. Atoms count as bonded within 1.22 times the sum of their covalent radii plus 0.1 Å, and hollows of different stacking aren't told apart.", "search": "The learned potential PET-MAD began 18 scans and 40 guesses with the bonds half made, and refined the lowest, which it also tried at 24 other places. Another learned potential climbed from 32 copies of the lowest tops. DFT tried 4 of the lowest paths, and a lower one may exist. Moves between sites and conformers are taken to be faster than the step. One calculator jumped between all these structures, which is the likely cause of any warning on its trajectory's energy.", "known_errors": ["Against 15 barriers of small molecules on Ru, Rh, Ir and NiAl, derived from measurements (three are those of functionals that match molecular beams, one of them RPBE), the mean absolute error was 0.41 eV (46% of the mean size) in rev-vdW-DF2, 0.50 (55%) in r²SCAN+rVV10, 0.35 (39%) in optB88-vdW and 0.16 (18%) in RPBE. On average rev-vdW-DF2 put the 7 from the gas 0.56 eV (77%) too low, the 5 splittings on the surface 0.29 eV (31%) too low and the 3 recombinations 0.28 eV (22%) too high. In rev-vdW-DF2, 29 differences between them of over 0.2 eV (0.87 on average) were 58% off, and 86% had the right sign. So rev-vdW-DF2 missed our pass mark (0.2 eV and 25%, with differences under 50% off and 85% right in sign). RPBE met it. Trends between faces are barely tested. No measured case had a halogen, a precursor or a large ligand, or was on Mo or a silicide.", "A random 162 steps were searched again on PET-MAD alone, about three times as hard and from another seed. In rev-vdW-DF2 its top was over 0.1 eV lower (about 14% of a typical barrier) in 24, and that much higher in 11. Only 10 of the lower ones were converged saddles that lead to the products, and those were at most 0.5 eV lower.", "As a test of the program alone, VASP made r²SCAN+rVV10 single points on the same structures for 1099 steps of smaller fragments without spin. Its barriers differed from our DFT code's by a mean 0.004 eV (0.6% of their mean size), and by at most 0.03."], "outcome": "The top is a saddle that was converged on DFT's forces, with a negative curvature along its mode. DFT relaxations from its two sides gave the structures before and after it. Those could stop at 0.05 eV/Å, so either may be a shelf and no true minimum.", "top_above_the_reactants_eV": {"rev-vdW-DF2": 0.87, "r²SCAN+rVV10": 0.86, "optB88-vdW": 0.97, "RPBE": 0.92, "range": "0.11 eV, 12% of their mean size (0.11 eV without RPBE)"}, "top_above_the_free_molecule_eV": {"rev-vdW-DF2": -0.29, "r²SCAN+rVV10": -0.3, "optB88-vdW": -0.25, "RPBE": 0.74, "range": "1.04 eV, 263% of their mean size (0.05 eV without RPBE)", "signs": "differ, but only by RPBE's"}, "reaction_energy_eV": {"rev-vdW-DF2": -0.31, "r²SCAN+rVV10": -0.39, "optB88-vdW": -0.29, "RPBE": -0.32, "range": "0.10 eV, 31% of their mean size (0.10 eV without RPBE)", "signs": "agree"}, "rates": {"about": "By transition-state theory, at kT/h over the highest in free energy of the top and the two sides, with no tunnelling, diffusion or count of equivalent paths. Where two fragments meet, a constant is per site, and is to be multiplied by both coverages. The adsorbate's atoms vibrate harmonically on a rigid slab, with imaginary modes and those under 50 cm⁻¹ raised to that, which understates the entropy of what is loosely bound.", "°C": [200, 300, 400], "forward": {"rev-vdW-DF2_zero_point_change_to_the_top_eV": -0.19, "rev-vdW-DF2_prefactor_over_the_top_at_300_°C_per_s": "4.9e+13", "log10_rate_constant_per_s": {"rev-vdW-DF2": [6.3, 7.7, 8.7], "r²SCAN+rVV10": [6.4, 7.8, 8.8], "optB88-vdW": [5.3, 6.8, 7.9], "RPBE": [5.8, 7.2, 8.3], "range": [1.1, 1.0, 0.9], "range_without_RPBE": [1.1, 1.0, 0.9]}}, "backward": {"rev-vdW-DF2_zero_point_change_to_the_top_eV": -0.05, "rev-vdW-DF2_prefactor_over_the_top_at_300_°C_per_s": "5.9e+12", "log10_rate_constant_per_s": {"rev-vdW-DF2": [0.7, 2.8, 4.3], "r²SCAN+rVV10": [-0.2, 2.1, 3.8], "optB88-vdW": [-0.2, 2.1, 3.7], "RPBE": [0.0, 2.2, 3.9], "range": [0.9, 0.7, 0.6], "range_without_RPBE": [0.9, 0.7, 0.6]}}, "from_the_gas": {"about": "Of an ideal gas that is trapped at every collision, and then either leaves or takes this step, on 15 sites a nm².", "collisions_per_site_and_s_at_10_Pa": [9000.0, 8200.0, 7600.0], "log10_chance_per_collision": {"rev-vdW-DF2": [-0.3, -0.7, -1.1], "r²SCAN+rVV10": [-0.2, -0.6, -1.0], "optB88-vdW": [-0.5, -1.0, -1.3], "RPBE": [-10.9, -9.6, -8.7], "range": [10.7, 9.0, 7.7], "range_without_RPBE": [0.3, 0.4, 0.3]}}}, "in_rev-vdW-DF2": {"apart": {"MeCpH*": "C to 1 Al (×2)", "(MeCp)*": "C to 1 Al (×2)", "H*": "H to 2 Al"}, "along_the_path": {"before": {"eV_against_the_top_on_the_structures_mesh": -0.71, "parting_C12–H14_Å": 1.1, "bonded": "C to 1 Al (×3)"}, "top": {"eV_against_the_top_on_the_structures_mesh": 0.0, "parting_C12–H14_Å": 1.44, "bonded": "C to 1 Al (×2)"}, "after": {"eV_against_the_top_on_the_structures_mesh": -1.02, "parting_C12–H14_Å": 2.54, "bonded": "C to 1 Al (×2); H to 2 Al and 1 Zr"}}, "at_the_top": {"bonds_to_the_slab_Å": {"C6–Al(s)": [2.41], "C10–Al(s)": [2.43]}, "own_bonds_Å": {"C1–C5": 1.48, "C5–C6": 1.41, "C6–C8": 1.45, "C8–C10": 1.39, "C5–C12": 1.44, "C10–C12": 1.47}, "bader_charge_e": -0.61, "bader_charges_e": {"C1": 0.02, "C5": -0.01, "C6": -0.29, "C8": -0.09, "C10": -0.25, "C12": -0.08}, "work_function_eV": {"clean": 4.21, "with_it": 3.75}, "largest_move_of_a_slab_atom_Å": 0.08, "wavenumbers_cm-1": "1078i 56 62 78 112 137 154 201 296 322 523 534 609 681 731 788 825 853 918 923 956 986 997 1013 1040 1079 1192 1211 1315 1341 1362 1402 1410 1437 1475 2826 2968 3022 3090 3091 3119 3137", "structure_Å": "C1 0.00 0.00 2.80; H2 0.38 -0.51 1.89; H3 -1.03 -0.35 2.97; H4 0.63 -0.34 3.63; C5 0.07 1.47 2.62; C6 -1.01 2.36 2.40; H7 -2.06 2.13 2.58; C8 -0.47 3.70 2.34; H9 -1.08 4.61 2.29; C10 0.91 3.64 2.42; H11 1.60 4.47 2.58; C12 1.28 2.22 2.40; H13 2.27 1.85 2.67; H14 1.28 2.03 0.98; Al(s) -1.21 1.88 0.04; Al(s) 0.88 3.99 0.02"}}, "notes": ["No barrier was sought between the gas and its adsorbed state."], "run_times": ["a search for a fragment's poses with the learned potential PET-MAD (98 atoms): 565 s on 16 vCPUs (AMD EPYC).", "a search for a step's saddles with the learned potential PET-MAD (98 atoms): 651 s on 16 vCPUs (AMD EPYC).", "rev-vdW-DF2 search for a saddle and its ends in our DFT code, with the learned potential PET-MAD choosing the steps, 2 runs (98 atoms): 1,222 to 1,303 s each on 16 vCPUs (Intel Xeon).", "rev-vdW-DF2 relaxation of a slab in our DFT code (84 atoms): 34 s on 16 vCPUs (Intel Xeon).", "rev-vdW-DF2 single point on a slab in our DFT code, with a search for lower electronic states, 3 runs (84 to 98 atoms): 20 to 343 s each on 16 vCPUs (AMD EPYC, Intel Xeon).", "r²SCAN+rVV10 single point on a slab in our DFT code, with a search for lower electronic states, 2 runs (84 to 98 atoms): 111 to 112 s each on 16 vCPUs (AMD EPYC).", "optB88-vdW single point on a slab in our DFT code, with a search for lower electronic states, 2 runs (84 to 98 atoms): 59 to 71 s each on 16 vCPUs (AMD EPYC).", "RPBE single point on a slab in our DFT code, with a search for lower electronic states, 2 runs (84 to 98 atoms): 30 to 70 s each on 16 vCPUs (AMD EPYC, Intel Xeon).", "searches for saddles and their ends with a learned potential, and not DFT (98 atoms): 15 s on one shared H100.", "rev-vdW-DF2 force constants of an adsorbate by finite differences in our DFT code, 3 runs (98 atoms): 369 to 748 s each on 16 vCPUs (AMD EPYC, Intel Xeon)."]}